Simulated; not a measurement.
{"formula": "SrAu2Al", "space_group": "Pnma", "property": "Bader charges", "method": {"name": "r²SCAN, with Bader's analysis of the density", "program": "our DFT code", "known_error": "In our tests on over 100 crystals, our DFT code's and VASP's mean charges of an element differed by 0.01 e in the median, and by about 0.3 e at most, in perchlorates, where our DFT code's match a calculation with all the electrons."}, "notes": ["A Bader charge is not an oxidation state: in a salt it's usually smaller, and in an alloy it also counts how the atoms share the space.", "Our own script averages the atoms' charges, and gives any maximum of the density on a bond between two like atoms of a non-metal or metalloid to those atoms.", "Electrons between the atoms, as in an electride, count as an atom's unless the density has a maximum there.", "The values leave out spin–orbit coupling."], "values": {"mean_charges_e": {"Sr": 1.42, "Au": -1.47, "Al": 1.52}, "mean_basin_volumes_Å3": {"Sr": 18.5, "Au": 30.1, "Al": 10.4}}, "structure": {"cell": {"a": 7.8, "b": 7.064, "c": 6.467}, "sites": [["Sr", "4c", 0.0172, 0.25, 0.1536], ["Au", "8d", 0.1754, 0.0528, 0.5767], ["Al", "4c", 0.3628, 0.25, 0.8487]], "relaxed_in": "r²SCAN", "starting_structure": "a calculated one from the Alexandria database"}, "ground_state": {"method": "r²SCAN", "program": "our DFT code", "energy_above_hull_meV_per_atom": 45, "magnetic_order": "none"}, "notes_on_the_results": {"notes": ["The remaining notes are on the crystal's structure and ground state.", "The crystal lies 45 meV per atom above another structure of this formula, one built by analogy with a form of SrAu₂Cd, in space group Pnma too but with its atoms arranged differently."]}, "run_times": {"this_property": ["Our DFT code, r²SCAN single point with Bader charges (16 atoms, 240 k-points): 35 s on 16 vCPUs (Intel Xeon)."]}}